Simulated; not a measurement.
{"formula": "FeRh8Pt2", "space_group": "C2/m", "property": "altermagnetism and spin splitting", "method": {"name": "r²SCAN", "program": "dft", "known_error": "Its classing of a given order agreed with a second analysis for all 137 antiferromagnets in our tests, so it is as sure as the calculated order and structure."}, "notes": ["The values leave out spin–orbit coupling.", "The remaining notes are on the crystal's structure and ground state.", "r²SCAN puts the magnetic metals Cr, Fe and Co too low in energy beside many of their compounds, so one that has been made can seem unstable, most of all where that element is among its competing phases.", "r²SCAN can give a metal moments that are too large, or that the real one lacks, and can choose the wrong order."], "structure": {"cell": {"a": 13.757, "b": 3.824, "c": 6.033, "beta": 105.25}, "sites": [["Fe", "2a", 0, 0, 0], ["Rh", "4i", 0.0881, 0, 0.4488], ["Rh", "4i", 0.1789, 0, 0.9107], ["Rh", "4i", 0.3666, 0, 0.8235], ["Rh", "4i", 0.4569, 0, 0.2693], ["Pt", "4i", 0.2746, 0, 0.3614]], "relaxed_in": "r²SCAN", "starting_structure": "a calculated one from the Alexandria database"}, "values": {"is_altermagnet": false, "largest_spin_moment_within_a_sphere_μB": 3.38}, "ground_state": {"method": "r²SCAN", "program": "dft", "energy_above_hull_meV_per_atom": 40, "magnetic_order": "antiferromagnetic"}, "notes_on_the_results": {"notes": ["In the calculated order, spins are parallel out to 3.82 Å, and opposed in all of the Fe–Fe pairs at 6.03 Å and in all at 7.14 Å. The real crystal's pattern can be another.", "It isn't an altermagnet, since a translation takes one spin's atoms to the other's, which makes the two spins' bands the same at every k-point. None of the orders that were searched is one."]}}